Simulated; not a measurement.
{"conductor": "Cu2Al3 (D513)", "space_group": "P-3m1 (164)", "shape": "a free-standing wire along [2-1-10]", "atoms_in_the_bare_cut's_repeat": "Al18Cu12", "nominal_diameter_nm_at_r²SCAN's_lattice": 1.16, "series": ["The wires of Cu2Al3 (D513) along [2-1-10]", "Conductors' bare wires of about 1.25 nm in diameter"], "about": "The ballistic conductance counts the channels that are open along the current, with the atoms at rest. It's the most that this perfect periodic structure could pass, with ideal contacts, and isn't a resistivity: a real line conducts far less once it's longer than a mean free path, and roughness can scatter its surface's states most.", "method": "Plane-wave PAW DFT in VASP, in r²SCAN, PBEsol and RPBE, at 450 eV, with the datasets Al and Cu, about 11 Å of vacuum and no dipole correction. The structure is r²SCAN's, and in PBEsol and RPBE it's scaled evenly to that method's own bulk volume, without being relaxed again. The self-consistent run, which gives the work function, has a Gaussian smearing of 0.06 eV, and k-points that span 60 Å or more. In its fixed potential we took the bands and their slopes at 48 k-points in r²SCAN, on a mesh that is 3 times as fine near the Fermi level. Our own script then continued each level linearly across its cell of that mesh, found the chemical potential at 300 K, and averaged the number of open channels over the electrons' energies. The bulk's values are calculated likewise, along the same direction. The nominal diameter and cross-section are those of a cylinder that holds the conductor's atoms at the bulk's mean volume for an atom. The excess energy is at 0 K, over as much of the bulk crystal as its atoms make. 1 fΩ m² is 10⁻¹⁵ Ω m², and one quantum is 77.5 µS.", "structure_found_by": "Of the round cuts of about this diameter through the crystal, we took the one that breaks the fewest bonds for its girth and keeps near the formula, by a count of bonds and not by DFT. It keeps r²SCAN's bulk lattice along its axis, in the shortest repeat. PBEsol relaxed all its atoms, both as cut and from a shaken start with no symmetry. The shaken one ended no lower, to within 9 meV, so r²SCAN then relaxed the other. Longer repeats and other packings weren't searched, so it needn't be the lowest form, and a real wire might reconstruct or break up. r²SCAN's relaxation has 0.1 eV of smearing, and k-points that span 80 Å or more. With those it also tried a start with parallel moments and one with mixed signs. No moment of 0.1 μB stayed that lowers the cell by 3 meV. r²SCAN's final run at that structure had no spin and a conductance along [2-1-10] of 0.533 per fΩ m². Another start ended 38 meV lower, with a largest moment of 0.09 μB and a conductance along [2-1-10] of 0.545 per fΩ m². We then relaxed it once more, from that other start, with the final run's settings, and with each stage taking the last one's density. It then lay 45 meV below the first of those two states. The results are all at this last structure, where the other methods start from its moments, and take a start from larger ones only if it ends over 3 meV lower. Another magnetic order may be lower still.", "tests": "Our sums gave free electrons' exact conductance within 1% in one, two and three dimensions, but they can miscount at a node or a small gap, usually upwards, unless the mesh there is very fine. Several metals' bulk conductances are within about 1% of those that a second code, our DFT code, gave by another method, and CoSi's and CuAl2's within 3%. A finer mesh moved most tested bulks' by at most about 1%. In six wires, of Cu, Ru, Mo, NiAl, CoSi and NbAs, a cutoff of 600 eV, 5 Å more vacuum or denser k-points in the self-consistent run moved r²SCAN's conductance by at most 1.3%, its excess energy by 0.2% and its work function by 0.09 eV (2%). Two other settings matter more. ", "lab_check": "The conductance hasn't been checked against measurements. The work functions missed our check, on 24 clean faces of ten elements, in films of 1.5 nm or more, against Derry, Kern and Worth's recommended values (as arXiv:1902.07811 quotes them). On average r²SCAN's were 0.28 eV (5.9%) off, PBEsol's 0.20 eV (4.2%) and RPBE's 0.41 eV (8.7%), mostly too low, where our mark was 5%. Their changes between faces were 38 to 43% off, against a mark of 35%, though about 89% had the right sign.", "doubts": ["Some of these results are doubtful; see the notes after them."], "results": {"r²SCAN": {"ballistic_conductance_along": {"[2-1-10]": {"in_quanta_of_2e2_over_h": 7.3, "per_area_of_the_cross_section_per_fOhm_m2": 0.533, "the_bulk's_per_fOhm_m2": 0.547, "over_the_bulk's": 0.974, "quanta_with_the_chemical_potential_shifted_by_eV": {"-0.2": 8.66, "-0.1": 7.78, "+0.1": 8.65, "+0.2": 8.6}, "percent_in_the_up_spin": 56, "conductivity_over_the_bulk's_if_all_states_had_one_lifetime": 0.627}}, "density_of_states_at_the_chemical_potential_per_eV_and_atom_of_the_conductor": 0.325, "the_bulk's_density_of_states": 0.19, "work_function_eV": 4.3, "excess_energy_eV_per_atom": 0.5, "excess_energy_per_nominal_surface_J_m2": 1.61, "moments_in_the_atoms'_spheres_muB": {"least": -0.05, "most": 0.1, "sum": 0.35}}, "PBEsol": {"lengths_scaled_by": 1.0001, "ballistic_conductance_along": {"[2-1-10]": {"in_quanta_of_2e2_over_h": 7.64, "per_area_of_the_cross_section_per_fOhm_m2": 0.557, "the_bulk's_per_fOhm_m2": 0.58, "over_the_bulk's": 0.961, "quanta_with_the_chemical_potential_shifted_by_eV": {"-0.2": 8.21, "-0.1": 7.91, "+0.1": 8.83, "+0.2": 8.68}, "conductivity_over_the_bulk's_if_all_states_had_one_lifetime": 0.604}}, "density_of_states_at_the_chemical_potential_per_eV_and_atom_of_the_conductor": 0.439, "the_bulk's_density_of_states": 0.234, "work_function_eV": 4.3, "excess_energy_eV_per_atom": 0.502, "excess_energy_per_nominal_surface_J_m2": 1.61, "moments_in_the_atoms'_spheres_muB": "none"}, "RPBE": {"lengths_scaled_by": 1.0197, "ballistic_conductance_along": {"[2-1-10]": {"in_quanta_of_2e2_over_h": 7.9, "per_area_of_the_cross_section_per_fOhm_m2": 0.555, "the_bulk's_per_fOhm_m2": 0.608, "over_the_bulk's": 0.912, "quanta_with_the_chemical_potential_shifted_by_eV": {"-0.2": 8.16, "-0.1": 8.6, "+0.1": 9.1, "+0.2": 9.36}, "conductivity_over_the_bulk's_if_all_states_had_one_lifetime": 0.607}}, "density_of_states_at_the_chemical_potential_per_eV_and_atom_of_the_conductor": 0.412, "the_bulk's_density_of_states": 0.274, "work_function_eV": 4.19, "excess_energy_eV_per_atom": 0.398, "excess_energy_per_nominal_surface_J_m2": 1.23, "moments_in_the_atoms'_spheres_muB": "none"}}, "agreement_on_the_conductance_per_area": {"[2-1-10]": {"range_across_methods_as_percent_of_their_mean": 5, "it_is": "within 3% of the bulk's in at least one method"}}, "inside_the_wire": {"about": "In r²SCAN. The shares of the conductance along [2-1-10] weigh each state by its projections on the atoms' spheres, which favour d orbitals.", "a_bond_joins_atoms_of_the_ideal_cut_within_A": 3.0, "percent_of_the_bulk's_bonds_lost": 20, "mean_change_in_a_bond's_length_percent": -0.4, "widest_distance_across_between_nuclei_A": 11.0, "percent_of_atoms_that_lost_a_bond": 67, "percent_of_the_conductance_on_those": 71}, "structure_in_r²SCAN": {"repeat_A": [[4.0963, 0.0, 0.0]], "currents'_directions": {"[2-1-10]": [1.0, 0.0, 0.0]}, "atoms_A": [["Al", 2.048, 5.471, 10.636], ["Al", 0.0, 6.697, 9.212], ["Cu", 2.048, 5.473, 8.151], ["Al", 2.048, 3.063, 9.156], ["Al", 0.0, 4.175, 7.369], ["Cu", 0.0, 6.568, 11.619], ["Cu", 0.0, 6.538, 6.805], ["Al", 0.0, 4.225, 12.605], ["Al", 2.048, 7.766, 7.079], ["Cu", 2.048, 3.209, 11.579], ["Cu", 2.048, 5.405, 13.21], ["Cu", 2.048, 3.102, 6.487], ["Al", 0.0, 9.037, 10.666], ["Al", 0.0, 1.946, 10.804], ["Al", 2.048, 7.78, 12.929], ["Cu", 0.0, 9.04, 8.074], ["Cu", 0.0, 1.819, 8.382], ["Al", 2.048, 5.379, 5.514], ["Al", 2.048, 9.882, 9.205], ["Al", 0.0, 6.611, 14.154], ["Cu", 0.0, 8.944, 13.047], ["Cu", 0.0, 1.865, 13.275], ["Al", 2.048, 0.798, 7.47], ["Cu", 2.048, 9.808, 11.683], ["Al", 0.0, 9.232, 5.551], ["Al", 0.0, 1.83, 5.878], ["Al", 2.048, 3.041, 14.13], ["Al", 0.0, 6.915, 4.403], ["Cu", 2.048, 10.057, 6.744], ["Al", 2.048, 0.824, 12.574]], "their_moments_muB": [0.0, 0.0, 0.0, 0.0, 0.01, 0.0, 0.01, 0.0, 0.0, 0.01, -0.01, 0.04, 0.0, 0.01, 0.0, 0.0, 0.04, 0.01, 0.0, -0.05, 0.0, 0.01, 0.09, 0.0, 0.0, 0.1, -0.02, 0.01, 0.01, 0.08]}, "notes_on_the_results": {"doubts": ["It has moments in r²SCAN, unlike the bulk in these runs. r²SCAN tends to overestimate a metal's moments, so they may be too large or spurious.", "The methods differ by over half on the largest moment, which is part of their spread.", "In r²SCAN two starts ended in different states of the spins, and this is the lowest that we found."]}, "run_times": ["r²SCAN relaxation of a bulk crystal, in VASP, 2 runs (5 atoms): 97 to 263 s each on 16 vCPUs (AMD EPYC).", "r²SCAN bands of a bulk crystal, in VASP (5 atoms): 396 s on 32 vCPUs (AMD EPYC).", "PBEsol relaxation of a bulk crystal, in VASP, 2 runs (5 atoms): 46 to 96 s each on 16 vCPUs (AMD EPYC).", "PBEsol bands of a bulk crystal, in VASP (5 atoms): 164 s on 32 vCPUs (AMD EPYC).", "RPBE relaxation of a bulk crystal, in VASP, 2 runs (5 atoms): 24 to 106 s each on 16 vCPUs (Intel Xeon).", "RPBE bands of a bulk crystal, in VASP (5 atoms): 156 s on 32 vCPUs (AMD EPYC).", "PBEsol relaxation of a wire, in VASP, 2 runs (30 atoms): 814 to 916 s each on 32 vCPUs (AMD EPYC).", "r²SCAN relaxation of a wire, in VASP (30 atoms): 1,368 s on 32 vCPUs (AMD EPYC).", "r²SCAN single point of a wire, in VASP, 4 runs (30 atoms): 1,290 to 1,604 s each on 32 vCPUs (AMD EPYC).", "r²SCAN bands of a wire, in VASP, 2 runs (30 atoms): 1,648 to 5,371 s each on 32 vCPUs (AMD EPYC, Intel Xeon).", "r²SCAN single point of a bulk crystal, in VASP (5 atoms): 474 s on 16 vCPUs (AMD EPYC).", "PBEsol bands of a wire, in VASP, 2 runs (30 atoms): 1,052 to 2,547 s each on 32 vCPUs (AMD EPYC).", "PBEsol single point of a bulk crystal, in VASP (5 atoms): 160 s on 16 vCPUs (Intel Xeon).", "RPBE bands of a wire, in VASP, 2 runs (30 atoms): 936 to 2,145 s each on 32 vCPUs (AMD EPYC, Intel Xeon).", "RPBE single point of a bulk crystal, in VASP (5 atoms): 178 s on 16 vCPUs (Intel Xeon).", "r²SCAN relaxation and then bands of a wire, in VASP (30 atoms): 7,208 s on 32 vCPUs (AMD EPYC).", "PBEsol single point of a wire, in VASP (30 atoms): 766 s on 32 vCPUs (Intel Xeon).", "RPBE single point of a wire, in VASP (30 atoms): 493 s on 32 vCPUs (AMD EPYC)."]}